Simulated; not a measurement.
{"formula": "Rb3K2CuAs2", "space_group": "R-3m", "property": "refractive index and optical absorption", "method": {"name": "r²SCAN+rVV10 by independent particles, moved to HSE06's gap, without excitons, local fields, phonons or spin–orbit coupling", "program": "dft", "known_error": "In our tests on 54 crystals with direct gaps over 1.2 eV, it missed the refractive index measured below the gap by 3% on average, while Abbe numbers were about a quarter too high, and absorption near the edge was often only half the measured."}, "notes": ["The onsets share the error of HSE06's gap. In our tests on 80 compounds of Cu or Ag, HSE06 missed the measured gap by 0.35 eV on average, and was usually too narrow.", "The remaining notes are on the crystal's structure and ground state.", "The gap in r²SCAN+rVV10 is typically 20 to 30% too narrow, by our tests."], "caution": "Some of these results are doubtful; see the notes after them.", "structure": {"cell": {"a": 5.779, "c": 26.413}, "sites": [["Rb", "3a", 0, 0, 0], ["Rb", "6c", 0, 0, 0.1389], ["K", "6c", 0, 0, 0.2842], ["Cu", "3b", 0, 0, 0.5], ["As", "6c", 0, 0, 0.4125]], "relaxed_in": "r²SCAN+rVV10", "starting_structure": "a guess, made by putting other elements into another crystal's structure, and relaxing or resizing it with learned potentials"}, "values": {"refractive_index_at_long_wavelengths": 2.42, "electronic_permittivity": 5.85, "refractive_index_at_589_nm": 2.89, "refractive_index_at_589_nm_by_polarisation": {"across c": 2.69, "along c": 3.24}, "birefringence_at_long_wavelengths": 0.303, "birefringence_at_589_nm": 0.552, "abbe_number": null, "onset_of_direct_absorption_at_1_per_μm_eV": 2.18, "onset_above_band_gap_eV": 0.69, "onset_of_direct_absorption_at_10_per_μm_eV": 2.65, "direct_absorption_at_589_nm_per_μm": 0.82, "efficiency_of_an_ideal_solar_cell_0.5_μm_thick_by_direct_absorption_percent": 14.7}, "ground_state": {"method": "r²SCAN+rVV10", "program": "dft", "energy_above_hull_meV_per_atom": 0, "magnetic_order": "none"}, "notes_on_the_results": {"notes": ["Every transition is moved up by 0.30 eV, which makes the least direct gap 1.72 eV, as in HSE06. The band gap in HSE06 is 1.49 eV, and without phonons nothing is absorbed between the two.", "The transition across r²SCAN+rVV10's least direct gap, at Γ, is forbidden or nearly so: its Kane energy 2|p|²/m is under 0.01 eV. The first transition at that point whose mean Kane energy is 1 eV or more lies 0.59 eV higher.", "Direct absorption that is under 1 per μm, but can still matter in a thick piece, begins at the least direct gap of 1.72 eV.", "Some polarisation reaches 1 per μm at 2.08 eV, and at 2.31 eV all of them do, a spread of 0.23 eV. By axis, it is first reached at 2.08 eV across c and 2.31 eV along c.", "Up to 9 eV, the mean ε₂, smoothed by 0.1 eV, has peaks of 9.6 at 2.9 eV, 8.3 at 3.4 eV, 8.1 at 4.4 eV and 1.4 at 7.9 eV.", "Light of 589 nm lies above the direct gap, so the index there is the real part of a complex one, which we haven't tested and which can change fast with the wavelength. The mean index rises by 0.5939 from 656 to 486 nm, for an Abbe number of 3.2, which doesn't count, since the crystal absorbs at or near those wavelengths.", "Sunlight (AM1.5G) offers 29.5 mA/cm² above the band gap of 1.49 eV, of which a film 500 nm thick on a mirror, with no reflection at its front, absorbs 13.7 by direct transitions. With only the radiative loss of a perfect absorber with that gap, a film's efficiency would be 14.7%.", "Spin–orbit coupling, which is left out, narrows the band gap by 0.06 eV, and may move the onsets by as much."]}, "run_times": {"this_property": ["HSE06 single point with band energies (8 atoms, 64 k-points, bands at 3 k-points): 13 s on 16 vCPUs (AMD EPYC).", "r²SCAN+rVV10 single point with independent-particle optics (8 atoms, 108 k-points, 92 bands, k·p interpolation between the k-points): 20 s on 4 vCPUs (AMD EPYC).", "r²SCAN+rVV10 single point with independent-particle optics (8 atoms, 108 k-points, 1 k-point for the optics, 14 empty bands): 14 s on 4 vCPUs (AMD EPYC).", "Together these used 5.7 vCPU-minutes."]}}